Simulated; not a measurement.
{"property": "capture of carriers at a defect's level", "host": "monoclinic HfO₂", "formula": "HfO2", "space_group": "P2_1/c", "defect": "Nb on a site of Hf next to an interstitial N", "symbol": "Nb_Hf–N_i", "level": "(0/-1)", "series": ["Capture at the levels of Nb_Hf–N_i in monoclinic HfO₂", "Capture at the (0/-1) level of Nb_Hf in monoclinic HfO₂, alone and with a neighbouring defect", "Capture at the (0/-1) level of N_i in monoclinic HfO₂, alone and with a neighbouring defect"], "method": "Every value is calculated by DFT, and not measured, in our plane-wave PAW DFT code. Each is under its method's name: the screened hybrid HSE06; DD-r²SCAN, which is r²SCAN with a share of 1/ε∞ = 0.22 of unscreened exact exchange; the middle-range hybrid HISS; or plain r²SCAN, whose gap is too narrow. The cell has 144 sites, on r²SCAN's lattice, with one mean-value k-point and smooth cutoffs centred on 510 eV (HSE06 and HISS) and 540 eV (DD-r²SCAN and r²SCAN). Each charge's start came from a search of many sites, shapes and spins in r²SCAN and HSE06, on an earlier build. HSE06 relaxed those starts. To find two states that a downhill path joins, one charge's structure is then given the other charge and relaxed. Each method relaxed both states at those spins, and followed each along the line through the minima, with closed shells kept unpolarised. Lower electronic states were searched for at both minima's structures, and not at the other points. The points take a looser SCF tolerance than the default, which moved a test's energy by under 0.2 meV. Where the carrier leaves its orbital on the defect, the difference of the two curves is extended as a straight line. Levels have Kumagai and Oba's correction (Phys. Rev. B 89, 195205), and count from that method's own band edges. The ions beyond the cell are added, as a second vibration that a point charge displaces, to the relaxation energies, Huang–Rhys factors, light, barriers and cross-sections. Cross-sections follow Alkauskas, Yan and Van de Walle (Phys. Rev. B 90, 075202), on each method's anharmonic curves. All take HSE06's electron–phonon coupling with the bands within 26 meV of the edge, uncorrected for the cell's charge, and a point charge's Sommerfeld factor at HSE06's harmonic mean mass. That analysis is by our own code. There is no spin–orbit coupling, dispersion term, vibrational entropy or narrowing of the gap by vibrations.", "lab_check": {"result": "This kind missed most of the marks that were set before it was compared with measurements. Only its levels passed. The figures are HSE06's, mostly for Si, Ge and GaN, and no gate oxide or silicon nitride was checked.", "levels": "Passed in HSE06 and DD-r²SCAN, and missed in the other two. 55 of 57 were found, and missed by 0.13 eV on average (10% of the gap), and by up to 0.67. DD-r²SCAN's missed by 0.13, HISS's by 0.18 and r²SCAN's by 0.28. Differences within a host missed by 0.14 eV, which is 90% of their mean size, though those over 0.2 eV had the right sign in 93% of pairs. The only three in oxides (Ga₂O₃ and ZnO) were all about 0.4 eV too shallow (34 to 71% of their depth). HSE06's gaps of GaN and AlN are 8% too narrow, and the other hybrids' 5 to 16% too wide. Oxides' gaps may be further off.", "relaxation_energies": "Missed. 20 were too large by 0.17 eV on average (53% of the measured mean), as an offset and not a factor, and the other hybrids' were larger still. In GaN about 0.07 eV of that comes from how the measured ones are defined. Changes within a host were good to 28%, and those over 0.1 eV had the right sign in 96% of pairs. Ten phonon energies were 37% too low, largely as they leave out the ions beyond the cell.", "light": "Missed. All 16 energies were too low, by 0.45 eV on average (17%; DD-r²SCAN's missed by 12% and HISS's by 11%) and by up to 1.3 in ZnO, though changes over 0.2 eV within a host all had the right sign. Ten widths in GaN were within 11% on average, but their order was unreliable.", "cross_sections": "Missed badly. 30 of 44 got a value. The 16 that release under three times their relaxation energy were off by a median factor of 10, and by up to 10⁵. The other 14 were off by a median factor of about 6,000, and by up to 10¹⁰ or more, nearly all too low, as were all 7 at attractive centres.", "barriers": "Missed. The cross-sections' own had a value for only 11, which missed by 0.02 eV on average, or as much as their size. Of the 16 classical barriers on the curves, 8 were under 0.1 eV, and the rest were 0.12 to 2.3 eV. So a high barrier or a small cross-section here doesn't show that the real capture is slow."}, "known_error": "A random sample, of 69 levels of 25 defects, was repeated in HSE06 in a cell about twice as large, at one k-point. In gaps over 2 eV the levels moved by 0.3% of the gap on average, the relaxation energies by 1.5% of their mean and the barriers by 5% of theirs. In narrower gaps those were 1.3%, 7% and 27%, the last mostly in a few cases. Cross-sections typically moved under twofold, but at worst by over 10⁵ (in Ge). By the later, fuller set of those repeats, about one in nine distances between the minima, and one in seven Huang–Rhys factors, moved by 10% or more. Searching 26 crossings in all coordinates changed their barriers by about 20% of their mean, and lowered 5 by over 0.1 eV. In a small cell, VASP's HSE06 repeated 172 sums of the two relaxation energies to 0.3% of their mean in the wider gaps, and to 0.5% in the narrower. In one more it ended in another electronic state, and was 55% higher. A barrier that rests on an extended curve is rough. Searching 61 defects again, with three times the random moves, found a lower state at 7 of their 183 stable charges (4%).", "definitions": "Q is the mass-weighted distance along the straight line from the higher charge's minimum (x = 0) to the lower's (x = 1). A charge's relaxation energy is its energy at the other's structure above its own minimum. Its phonon energy is from the cell's curvature along Q about that minimum, and its Huang–Rhys factor counts the phonons in its relaxation. A barrier on the curves is the least classical energy at which the two states meet, with the carrier at its band's edge. Tunnelling or a crossing off the line can make a real activation energy far lower, and a repulsive centre's field adds to it. Marcus's is (released − λ)²/4λ, for the mean relaxation energy λ, where the two are within twofold. A capture is inverted if it releases more than the final charge's relaxation energy. Light's energies are vertical ones, between the level and that band's edge. They're given where they lie in the gap and both charges keep the carrier on the defect, and don't show that it glows. A width is at half height, for a Gaussian. It takes one vibration along the line for all those in the cell, and so is narrower than they would give wherever soft and stiff ones both take part. A cross-section is for direct capture by many phonons alone, into one final structure, and is the coefficient over √(3kT/m), with the density-of-states mass. It leaves out capture through excited or hydrogen-like states, other vibrations, Auger capture and light, so a real one can be far larger. The carrier is taken to be in its band, though many oxides trap holes by themselves. A host's atom between the sites, with an empty site beside it, has sometimes just swung aside by about 1 Å, with its bonds whole. A small v is a vacancy.", "notes_with_values_in_HSE06_unless_they_name_another_method": ["In this host HSE06 traps a hole with no defect, about 0.11 eV from its band's edge. So a defect binds one only by as much as its level is deeper than that.", "Some of these results are doubtful; see the notes after them."], "band_gap_eV": {"HSE06": 5.72, "DD-r²SCAN": 6.58, "HISS": 6.58, "r²SCAN": 4.59}, "level_above_valence_band_eV": {"HSE06": 4.06, "DD-r²SCAN": 4.41, "HISS": 4.46, "r²SCAN": 3.4}, "distance_between_the_minima_u½Å": {"HSE06": 1.48, "DD-r²SCAN": 1.48, "HISS": 1.42, "r²SCAN": 1.52}, "longest_move_of_an_atom_Å": {"HSE06": 0.12, "DD-r²SCAN": 0.11, "HISS": 0.1, "r²SCAN": 0.12}, "part_of_each_relaxation_energy_from_ions_beyond_the_cell_eV": 0.28, "states": [{"charge": 0, "net_spin_μB": 0, "structure_in_HSE06": "One O lies between the sites, with 1 N at 1.44 Å, 1 Nb at 2.00 Å, 2 Hf at 2.17 to 2.70 Å and 5 O at 2.31 to 2.69 Å. One Nb lies on a 7-fold site of Hf, with 7 O at 1.97 to 2.31 Å and 1 N at 2.00 Å. One N lies on a 3-fold site of O, with 1 O at 1.44 Å, 1 Nb at 2.00 Å and 2 Hf at 2.18 to 2.23 Å.", "relaxation_energy_eV": {"HSE06": 0.85, "DD-r²SCAN": 0.88, "HISS": 0.91, "r²SCAN": 0.79}, "phonon_energy_meV": {"HSE06": 48, "DD-r²SCAN": 49, "HISS": 52, "r²SCAN": 44}, "Huang_Rhys_factor": {"HSE06": 15.0, "DD-r²SCAN": 16.0, "HISS": 15.0, "r²SCAN": 15.0}}, {"charge": -1, "net_spin_μB": 1, "structure_in_HSE06": "One O lies between the sites, with 1 N at 1.45 Å, 1 Nb at 2.01 Å, 2 Hf at 2.16 to 2.72 Å and 6 O at 2.34 to 2.81 Å. One Nb lies on a 7-fold site of Hf, with 7 O at 2.01 to 2.32 Å and 1 N at 2.08 Å. One N lies on a 3-fold site of O, with 1 O at 1.45 Å, 1 Nb at 2.08 Å and 2 Hf at 2.14 to 2.16 Å.", "relaxation_energy_eV": {"HSE06": 0.86, "DD-r²SCAN": 0.9, "HISS": 0.94, "r²SCAN": 0.79}, "phonon_energy_meV": {"HSE06": 46, "DD-r²SCAN": 48, "HISS": 51, "r²SCAN": 43}, "Huang_Rhys_factor": {"HSE06": 16.0, "DD-r²SCAN": 16.0, "HISS": 16.0, "r²SCAN": 15.0}}], "electron_capture": {"reaction": "Nb_Hf–N_i(0) + e⁻ → Nb_Hf–N_i(-1)", "centre": "neutral", "energy_released_eV": {"HSE06": 1.66, "DD-r²SCAN": 2.17, "HISS": 2.11, "r²SCAN": 1.18}, "barrier_on_the_curves_eV": {"r²SCAN": 0.05}, "Marcus's_barrier_eV": {"HSE06": 0.19, "DD-r²SCAN": 0.46, "HISS": 0.38, "r²SCAN": 0.05}, "emitted_light_eV": {"HSE06": 0.8, "DD-r²SCAN": 1.27, "HISS": 1.18, "r²SCAN": 0.4}, "its_width_at_0_K_eV": {"HSE06": 0.53, "DD-r²SCAN": 0.55, "HISS": 0.57}, "absorbed_light_that_frees_the_carrier_eV": {"HSE06": 2.51, "DD-r²SCAN": 3.05, "HISS": 3.03, "r²SCAN": 1.98}, "direct_multiphonon_cross_section_at_300_K_cm²": {"HSE06": 2.1e-16, "DD-r²SCAN": 1.5e-18, "HISS": 6.9e-18, "r²SCAN": 3.7e-15}, "its_range_among_the_hybrids_in_decades": 2.1, "in_HSE06": {"coupling_eV_per_u½Å": 0.041, "coupling_taken_at": "Nb_Hf–N_i(-1)", "Sommerfeld_factor_at_300_K": 1.0, "coefficient_at_300_K_cm³_per_s": 1.9e-09, "cross_section_cm²": {"150 K": 1.6e-16, "450 K": 3.2e-16}, "its_activation_energy_near_300_K_eV": 0.02}}, "hole_capture": {"reaction": "Nb_Hf–N_i(-1) + h⁺ → Nb_Hf–N_i(0)", "centre": "attractive", "energy_released_eV": {"HSE06": 4.06, "DD-r²SCAN": 4.41, "HISS": 4.46, "r²SCAN": 3.4}, "barrier_on_the_curves_eV": {"HSE06": "over 2.5", "DD-r²SCAN": "over 2.5", "HISS": "over 2.5"}, "Marcus's_barrier_eV": {"HSE06": "over 2.5", "DD-r²SCAN": "over 2.5", "HISS": "over 2.5", "r²SCAN": 2.17}, "emitted_light_eV": {"HSE06": 3.21, "DD-r²SCAN": 3.53, "HISS": 3.55, "r²SCAN": 2.61}, "its_width_at_0_K_eV": {"HSE06": 0.52, "DD-r²SCAN": 0.53, "HISS": 0.55, "r²SCAN": 0.5}, "absorbed_light_that_frees_the_carrier_eV": {"HSE06": 4.92, "DD-r²SCAN": 5.31, "HISS": 5.4, "r²SCAN": 4.19}, "doubts_on_the_cross_section": "In HSE06 the capture releases over three times its relaxation energy, where one vibration gives far too little, and other routes usually take over. An attractive centre often captures much faster through its hydrogen-like states.", "direct_multiphonon_cross_section_at_300_K_cm²": {"HSE06": "under 1e-24", "DD-r²SCAN": "under 1e-24", "HISS": "under 1e-24", "r²SCAN": "under 1e-24"}, "in_HSE06": {"coupling_eV_per_u½Å": 0.025, "coupling_taken_at": "Nb_Hf–N_i(0)", "Sommerfeld_factor_at_300_K": 15.0}}, "agreement_between_methods": {"the_level_lies": {"in the gap's upper half": "HSE06, DD-r²SCAN, HISS and r²SCAN"}, "the_lower_barrier_on_the_curves_is": {"the electron's": "HSE06, DD-r²SCAN, HISS and r²SCAN"}, "the_electron's_capture_is": {"inverted": "HSE06, DD-r²SCAN, HISS and r²SCAN"}, "the_hole's_capture_is": {"inverted": "HSE06, DD-r²SCAN, HISS and r²SCAN"}, "range_of_λ_among_the_hybrids_as_percent_of_its_mean": 8}, "atoms_in_HSE06": {"orbital_that_takes_the_carrier": "By Löwdin's projections at x = 0.5 and one k-point, which can make like atoms differ, it has 75% on Nb1 (mostly d), and 1% on the half of the atoms that is furthest from the defect.", "bonds_and_near_distances_that_change_most_Å_from_0_to_-1": ["O2–Nb1 1.965 → 2.081", "O1–Hf2 3.009 → 2.917", "Hf3–O2 2.099 → 2.014", "Nb1–N1 2.005 → 2.084", "Hf4–O3 2.281 → 2.203", "O3–Nb1 2.095 → 2.172"], "columns": "atom | place at x = 0, in Å from the defect's middle | move to x = 1, in Å | moments at x = 0 and 1, in μB | Bader charges likewise", "nearest_atoms": ["O1 | -0.45 -0.20 0.81 | -0.03 0.05 -0.06 | 0.00 0.01 | -0.83 -0.86", "Nb1 | 0.78 -0.69 -0.69 | 0.04 0.01 -0.02 | 0.00 0.78 | 2.84 2.46", "N1 | -0.33 0.89 -0.12 | 0.04 0.11 0.01 | 0.00 0.01 | -0.89 -0.93", "O2 | -0.81 -1.80 -1.04 | -0.04 -0.08 -0.03 | 0.00 0.03 | -1.28 -1.32", "O3 | 1.46 -2.10 0.70 | -0.01 -0.05 0.06 | 0.00 0.02 | -1.37 -1.39", "O4 | 0.10 -0.05 -2.58 | 0.02 -0.02 -0.03 | 0.00 0.01 | -1.32 -1.33", "O5 | 2.32 0.44 -1.61 | 0.07 0.04 -0.06 | 0.00 0.02 | -1.37 -1.39", "Hf1 | 0.33 1.49 1.93 | -0.01 0.00 -0.02 | 0.00 0.01 | 2.74 2.71", "Hf2 | -2.19 2.01 -0.26 | 0.02 -0.01 0.01 | 0.00 0.00 | 2.73 2.72", "O6 | 1.87 -2.17 -1.86 | 0.03 -0.04 -0.02 | 0.00 0.02 | -1.39 -1.39", "O7 | 1.99 0.40 0.95 | 0.02 0.01 0.02 | 0.00 0.01 | -1.38 -1.39", "O8 | -1.00 0.29 3.00 | 0.01 -0.03 -0.01 | 0.00 0.00 | -1.34 -1.34", "O9 | -1.36 2.62 1.60 | -0.02 0.00 0.03 | 0.00 0.00 | -1.36 -1.36", "O10 | -1.35 -2.56 1.67 | 0.00 0.00 0.00 | 0.00 0.00 | -1.35 -1.36", "Hf3 | -2.10 -3.23 -0.21 | 0.01 0.01 -0.01 | 0.00 0.01 | 2.78 2.76", "Hf4 | 0.36 -3.65 1.95 | 0.01 0.01 0.00 | 0.00 0.00 | 2.77 2.77"]}, "curves_in_HSE06": {"columns": "x | Q in u½Å | the cell's energy in eV above its own minimum, of Nb_Hf–N_i(0) | of Nb_Hf–N_i(-1). Brackets mark a point that the curve leaves out, as one charge's electrons are changing their state there or before it, and a dash one that wasn't obtained.", "points": ["-1.96 | -2.90 | 2.618 | –", "-1.47 | -2.17 | 1.415 | (3.158)", "-0.98 | -1.46 | 0.613 | (2.273)", "-0.49 | -0.73 | 0.148 | 1.295", "0.00 | 0.00 | 0.000 | 0.579", "0.25 | 0.37 | 0.037 | 0.324", "0.50 | 0.74 | 0.145 | 0.143", "0.75 | 1.11 | 0.322 | 0.036", "1.00 | 1.48 | 0.565 | 0.000", "1.49 | 2.21 | 1.234 | 0.137", "2.04 | 3.02 | 2.238 | 0.596", "2.59 | 3.84 | 3.558 | 1.397", "3.18 | 4.71 | 5.260 | 2.599"]}, "host_crystal": {"primitive_cell_Å": ["5.1136 0.0000 -0.0068", "0.0000 5.1816 0.0000", "-0.8647 0.0000 5.2237"], "supercell_matrix": [[-1, 2, -1], [1, 2, 1], [2, -1, -1]], "nearest_image_Å": 12.4, "means_over_directions_in_r²SCAN": {"optical_permittivity": 4.55, "static_permittivity": 17.6, "mean_longitudinal_optical_phonon_meV": 83}, "masses_of_one_band_and_valley_in_HSE06": {"electron": {"density_of_states": 1.6, "harmonic_mean": 1.3}, "hole": {"density_of_states": 3.1, "harmonic_mean": 2.7}}}, "notes_on_the_results": {"notes_with_values_in_HSE06_unless_they_name_another_method": ["Nb_Hf–N_i(-1) is never the lowest charge (a negative U), by at least 0.62 eV: 0 and -2 are equal at 3.44 eV from the valence band's edge."]}, "run_times": ["HSE06 relaxation and search for lower electronic states in our DFT code, 3 runs (145 atoms): 32 to 42 s each on one H100.", "HSE06 in our DFT code: both charges' relaxations, the points of both curves, and the searches for lower electronic states (145 atoms): 277 s on one H100.", "HSE06 relaxation of the perfect supercell, and band edges in the primitive cell, in our DFT code (144 atoms): 19 s on one H200.", "HSE06 electron–phonon couplings with the band edges in our DFT code (145 atoms): 167 s on one H100.", "DD-r²SCAN in our DFT code: both charges' relaxations, the points of both curves, and the searches for lower electronic states (145 atoms): 340 s on one H100.", "DD-r²SCAN relaxation of the perfect supercell, and band edges in the primitive cell, in our DFT code (144 atoms): 17 s on one H200.", "HISS in our DFT code: both charges' relaxations, the points of both curves, and the searches for lower electronic states (145 atoms): 293 s on one H100.", "HISS relaxation of the perfect supercell, and band edges in the primitive cell, in our DFT code (144 atoms): 49 s on one H200.", "r²SCAN in our DFT code: both charges' relaxations, the points of both curves, and the searches for lower electronic states (145 atoms): 1,266 s on 32 vCPUs (AMD EPYC 9755).", "r²SCAN relaxation of the perfect supercell, and band edges in the primitive cell, in our DFT code (144 atoms): 20 s on 32 vCPUs (AMD EPYC)."]}